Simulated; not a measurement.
{"formula": "Cd3Mn2Te5", "space_group": "I-4m2", "property": "band gap", "method": {"name": "HSE06, without phonons or spin–orbit coupling, but for the values that name the coupling", "program": "dft", "known_error": "In our tests on eight chalcogenides of divalent manganese, HSE06 missed the measured gap by 0.3 eV on average, and was about 1 eV too narrow in the one oxide."}, "notes": ["Whether the gap is direct is judged in the zone of the magnetic cell, which is twice as large as the crystal's primitive cell and folds its bands.", "That is with the moments along c, and is only an estimate, since a magnet's band edges may be other states in the two methods.", "The remaining notes are on the crystal's structure and ground state.", "r²SCAN+rVV10 can choose the wrong magnetic order, or give one to a crystal that really has none."], "caution": "The crystal's structure or ground state is in some doubt; see the notes after the results.", "values": {"band_gap_eV": 2.27, "gap_type": "direct", "least_direct_gap_eV": 2.27, "band_gap_with_spin_orbit_eV": 2.07}, "structure": {"cell": {"a": 4.543, "c": 32.017}, "sites": [["Cd", "2a", 0, 0, 0], ["Cd", "4e", 0, 0, 0.1981], ["Mn", "4e", 0, 0, 0.401], ["Te", "2c", 0, 0.5, 0.25], ["Te", "4f", 0, 0.5, 0.0522], ["Te", "4f", 0, 0.5, 0.6459]], "relaxed_in": "r²SCAN+rVV10", "starting_structure": "a calculated one, made by putting other elements into a structure from the Materials Project or the Crystallography Open Database and relaxing it with the learned potential PET-OMat"}, "ground_state": {"method": "r²SCAN+rVV10", "program": "dft", "energy_above_hull_meV_per_atom": 12, "band_gap_eV": 1.82, "band_gap_with_spin_orbit_eV": 1.62, "magnetic_order": "antiferromagnetic"}, "notes_on_the_results": {"notes": ["The gap with spin–orbit coupling is HSE06's, less the 0.20 eV that the coupling takes from the gap in r²SCAN+rVV10 on this structure.", "The remaining notes are on the crystal's structure and ground state.", "The ground state's band edges weren't searched for again with spin–orbit coupling, so its gap with that may be too wide."]}, "run_times": {"this_property": ["HSE06 single point with band energies (20 atoms, 20 k-points, bands at 7 k-points, spin-polarised): 90 s on 32 vCPUs (AMD EPYC).", "PBEsol+U single point (20 atoms, 9 k-points, spin-polarised): 31 s on 4 vCPUs (Intel Xeon).", "HSE06 single point (20 atoms, 20 k-points, spin-polarised): 55 s on 32 vCPUs (Intel Xeon).", "Together these used 79 vCPU-minutes."]}}